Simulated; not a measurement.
{"formula": "FePt9Ga2", "space_group": "P4/mmm", "property": "orbital make-up of the electronic states", "method": {"name": "r²SCAN, with Löwdin's projections of the states", "program": "our DFT code", "known_error": "In our tests on 61 crystals, our DFT code and VASP agreed within 0.05 eV on a centre and 1 point on a share nine times in ten, but another choice of orbitals often changes a share by 10 to 60% of itself, and typically moves a centre by 0.1 eV, or by 0.3 for an early metal's d and 0.7 for a metal's p."}, "notes": ["Our DFT code projects the states on free atoms' orbitals, made orthogonal by Löwdin's method, and our own script averages over energy, so counts and shares are approximate.", "A shell's centre is the mean energy of the middle 80% of its filled states, over all its element's atoms, and its marks are the means around their 10% and 90% points. Its count includes its share of the bonds, so a formally empty shell has one too.", "Energies are from the Fermi level, and states are counted down to −12 eV, or −17 for Ga 4s and Ga 4p. A shell may have gaps between its marks, so its centre is a mean and needn't be a level. Weight in a distant band can pull a mark far out, and the centre too.", "Densities of states are of both spins, and are converged to about 5%, except beside narrow peaks and in dips. Those at the Fermi level are averaged over about 0.1 eV, so beside a steep edge they take in its tail.", "The rest of the states lies in shells that aren't named, such as most elements' outer s, or in no orbital, as between the atoms. Most metals' empty p shells aren't projected on, so their neighbours' counts and shares take in part of that weight.", "These states are calculated without spin–orbit coupling, which would split Pt 5d.", "The remaining notes are on the crystal's structure and ground state.", "r²SCAN puts the magnetic metals Cr, Fe and Co too low in energy beside many of their compounds, so one that has been made can seem unstable, most of all where that element is among its competing phases.", "r²SCAN can give a metal moments that are too large, or that the real one lacks, and can choose the wrong order."], "structure": {"cell": {"a": 3.898, "c": 11.723}, "sites": [["Fe", "1a", 0, 0, 0], ["Pt", "1c", 0.5, 0.5, 0], ["Pt", "2e", 0, 0.5, 0.5], ["Pt", "2h", 0.5, 0.5, 0.3328], ["Pt", "4i", 0, 0.5, 0.1646], ["Ga", "2g", 0, 0, 0.3336]], "relaxed_in": "r²SCAN", "starting_structure": "a calculated one from the Alexandria database"}, "values": {"filled_shells": {"Fe 3d": {"electrons_per_atom": 6.3, "centre_eV": -4.21, "lower_mark_eV": -6.2, "upper_mark_eV": -1.4}, "Pt 5d": {"electrons_per_atom": 8.9, "centre_eV": -3.54, "lower_mark_eV": -6.1, "upper_mark_eV": -1.1}, "Ga 4s": {"electrons_per_atom": 1.3, "centre_eV": -6.86, "lower_mark_eV": -9.8, "upper_mark_eV": -0.7}, "Ga 4p": {"electrons_per_atom": 2.1, "centre_eV": -5.01, "lower_mark_eV": -7.9, "upper_mark_eV": -1.7}}, "states_at_the_fermi_level_per_eV_per_atom": 0.64, "mean_states_per_eV_per_atom_in_ranges_from_the_fermi_level": {"−1.5 to 0 eV": 0.83, "−0.3 to 0 eV": 0.64, "0 to 0.3 eV": 0.55, "0 to 1.5 eV": 0.49}, "shares_at_the_fermi_level_percent": {"Pt 5d": 89, "Ga 4p": 3, "Fe 3d": 2, "Ga 4s": 1, "the rest": 5}, "states_at_the_fermi_level_per_eV_per_atom_of_its_element": {"Fe 3d": 0.16, "Pt 5d": 0.76, "Ga 4s": 0.038, "Ga 4p": 0.096}}, "ground_state": {"method": "r²SCAN", "program": "our DFT code", "energy_above_hull_meV_per_atom": 12, "magnetic_order": "antiferromagnetic"}, "notes_on_the_results": {"notes": ["Within 1.5 eV of the Fermi level the density of states, per eV and atom and averaged over about 0.1 eV, is highest (1.32) at the lower end of that range. Within 1.5 eV of the Fermi level it is lowest (0.20) at +1.40 eV."]}, "run_times": {"this_property": ["Our DFT code, r²SCAN single point with density of states (24 atoms, 135 k-points, 918-point k-mesh for the density of states, spin-polarised): 1.9 min on 16 vCPUs (AMD EPYC)."]}}